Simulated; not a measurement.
{"formula": "SrSn4Se5", "space_group": "Immm", "property": "band gap under pressure", "method": {"name": "r²SCAN+rVV10, from cells of slightly less and more volume with the shape and atoms relaxed, at 0 K", "program": "dft", "known_error": "In our tests of r²SCAN on nine mostly stiff crystals without moments, the gap's dE/d ln V was on average 1.0 eV from the measured one and its dE/dP 7 meV per GPa, though a soft crystal's error per GPa can be many times that."}, "notes": ["The slopes leave out spin–orbit coupling, which can change them."], "caution": "Some of these results are doubtful; see the notes after them.", "structure": {"cell": {"a": 4.279, "b": 6.045, "c": 21.45}, "sites": [["Sr", "2a", 0, 0, 0], ["Sn", "4i", 0, 0, 0.202], ["Sn", "4i", 0, 0, 0.3991], ["Se", "2d", 0.5, 0, 0.5], ["Se", "4j", 0.5, 0, 0.1039], ["Se", "4j", 0.5, 0, 0.3014]], "relaxed_in": "r²SCAN+rVV10", "starting_structure": "a calculated one from the Alexandria database"}, "values": {"gap_slope_with_pressure_meV_per_GPa": -64.3, "gap_slope_with_log_volume_eV": 3.42, "least_direct_gap_slope_with_log_volume_eV": 2.68, "hydrostatic_bulk_modulus_GPa": 53.1}, "ground_state": {"method": "r²SCAN+rVV10", "program": "dft", "energy_above_hull_meV_per_atom": 53, "band_gap_eV": 0.25, "band_gap_with_spin_orbit_eV": 0.21, "magnetic_order": "none"}, "notes_on_the_results": {"notes": ["With 1% less and more volume (steps of 0.01 in ln V), and the shape and atoms relaxed, the pressure changes by +0.54 and −0.52 GPa, which is a bulk modulus of 53.1 GPa. Each 1% of volume changes a by 0.34%, b by 0.33% and c by 0.33%.", "The r²SCAN+rVV10 gap changes by −34 meV when squeezed and by +34 meV when stretched, so dE/d ln V is 3.42 eV and dE/dP is −64.3 meV per GPa.", "The least direct gap changes by −27 meV when squeezed and by +27 meV when stretched, so its dE/d ln V is 2.68 eV and its dE/dP is −50.4 meV per GPa.", "Its elastic constants didn't settle whether the structure is mechanically stable, and these results are for it with its symmetry kept.", "The remaining notes are on the crystal's structure and ground state.", "In r²SCAN+rVV10, a gap as narrow as this crystal's is often half the real one, or less."]}, "run_times": {"this_property": ["r²SCAN+rVV10 relaxation in a fixed cell, 6 runs (10 atoms, 200 k-points): from 9 s (1 step) to 17 s (4 steps) on 16 vCPUs (AMD EPYC), summing to 74 s.", "r²SCAN+rVV10 single point with band energies, 3 runs (10 atoms, 80 k-points): from 9 s (bands at 90 k-points) to 11 s (bands at 93 k-points) on 16 vCPUs (AMD EPYC), summing to 29 s.", "Together these used 27 vCPU-minutes."]}}